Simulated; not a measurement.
{"formula": "Ac2AuIrO8", "space_group": "P-1", "property": "Mössbauer parameters", "of": {"nucleus": "193Ir"}, "method": {"name": "r²SCAN", "program": "dft", "known_error": "These runs use the DFT code's usual PAW data, as the ground state did."}, "notes": ["The hyperfine field rests on the calculated magnetic order, leaves out its orbital and dipolar parts, which can be as large, and isn't given as a value. It has hardly been tested at this nucleus, and may be several times off.", "Spin–orbit coupling is left out, which can move the gradients at and beside Au and Ir. In our tests it moved some heavy elements' by next to nothing, and Bi's in Bi₂Se₃ by over half.", "The gradients are those of the magnetic state, whose order, uneven filling of the orbitals or slight distortion can give a site a gradient or an asymmetry that the structure's symmetry forbids.", "The gradient at Ir depends on how its open d shell is filled, which spin–orbit coupling, left out here, can change. In our tests on four salts of Fe with nearly degenerate d orbitals, the splittings were mostly 1.6 to 3 times too large.", "The remaining notes are on the crystal's structure and ground state.", "The magnetic orders were compared without spin–orbit coupling, which is strong on Ir, and can change which is lowest.", "r²SCAN can choose the wrong magnetic order, or give one to a crystal that really has none."], "caution": "The crystal's structure or ground state is in some doubt; see the notes after the results.", "structure": {"cell": {"a": 4.452, "b": 5.401, "c": 7.219, "alpha": 84.43, "beta": 87.54, "gamma": 84.28}, "sites": [["Au", "1a", 0, 0, 0], ["Ac", "2i", 0.306, 0.4852, 0.7537], ["Ir", "1b", 0, 0, 0.5], ["O", "2i", 0.2037, 0.0081, 0.7449], ["O", "2i", 0.2, 0.2636, 0.3855], ["O", "2i", 0.2192, 0.6621, 0.0622], ["O", "2i", 0.3065, 0.7654, 0.4377]], "relaxed_in": "r²SCAN", "starting_structure": "a calculated one from the Alexandria database"}, "values": {"sites": {"Ir": {"isomer_shift_mm_per_s": 1.28, "quadrupole_splitting_mm_per_s": 3.04, "Vzz_1e21_V_per_m2": 18.6, "asymmetry": 0.61, "Vzz_axis": "towards a neighbouring O", "contact_hyperfine_field_T": null}}}, "ground_state": {"method": "r²SCAN", "program": "dft", "energy_above_hull_meV_per_atom": 60, "magnetic_order": "antiferromagnetic"}, "notes_on_the_results": {"notes": ["The parameters are for atoms at rest. Velocities are for the γ ray of 73 keV. The splitting has the sign of eQVzz, for the ground level's tabulated quadrupole moment Q of +751 mb (Stone, IAEA, INDC(NDS)-0833, 2021).", "At Ir the calculation gives a contact hyperfine field of size 44.0 T.", "By Löwdin's projections in the DFT code, Ir's d orbitals hold 6.52 electrons, and dxy + dx²−y² − (dxz + dyz)/2 − dz² is −0.36, with z along the axis of Vzz. These counts move charge from anions to cations, so they compare only between sites with like neighbours, and to about 0.03 electron. A positive imbalance makes Vzz more positive, but uneven p orbitals, which aren't counted, often outweigh it.", "The isomer shift is against Ir metal, from the density at the nucleus by a straight line that is fitted to the measured shifts of 7 sites. So few sites make the known error itself unsure, and five of them are complex ions, which we calculated in salts of our own choice.", "The remaining notes are on the crystal's structure and ground state.", "Without a U, the gap in r²SCAN of a compound with moments on an open d shell can be several times too narrow.", "We don't give the band gap with spin–orbit coupling, which is in doubt."]}, "run_times": {"this_property": ["r²SCAN single point with electric field gradients (24 atoms, 270 k-points, spin-polarised): 2.7 min on 16 vCPUs (Intel Xeon).", "r²SCAN single point (24 atoms, 270 k-points, spin-polarised): 4.8 min on 16 vCPUs (Intel Xeon).", "Together these used 2.0 vCPU-hours."]}}